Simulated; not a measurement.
{"formula": "Ni3Cu", "space_group": "Pm-3m", "property": "Raman spectrum", "method": {"name": "harmonic modes at Γ, from force constants by displacements in r²SCAN", "program": "The DFT code, with our own scripts for the modes and their symmetries", "known_error": "In our tests on 8 metals, half of 23 measured Raman lines were met within 2.1%, but three were 13 to 15% off."}, "notes": ["Scattering by magnons is left out.", "The k-points can move a metal's low modes far: in our tests a denser mesh raised one by half in one metal, and made a large imaginary one real in another.", "The remaining notes are on the crystal's structure and ground state.", "r²SCAN can give a metal moments that are too large, or that the real one lacks, and can choose the wrong order."], "caution": "The crystal's structure or ground state is in some doubt; see the notes after the results.", "structure": {"cell": {"a": 3.497}, "sites": [["Ni", "3c", 0, 0.5, 0.5], ["Cu", "1a", 0, 0, 0]], "relaxed_in": "r²SCAN", "starting_structure": "an ordered model of a disordered alloy, made by putting other elements into a structure from the Materials Project or the Crystallography Open Database and relaxing it with the learned potential PET-OMat"}, "values": {"lines_allowed_by_symmetry": 0, "strongest_line_cm-1": null, "strongest_line_percent_of_area": null, "strongest_line_efficiency_1e-9_per_cm_per_sr": 0, "total_efficiency_1e-9_per_cm_per_sr": 0, "lines": [], "optical_modes_by_where_symmetry_allows_them": {"infrared": "2T1u", "neither Raman nor infrared": "T2u"}}, "ground_state": {"method": "r²SCAN", "program": "dft", "energy_above_hull_meV_per_atom": 54, "magnetic_order": "ferromagnetic"}, "notes_on_the_results": {"notes": ["There is no first-order Raman line. Weaker scattering by pairs of phonons isn't calculated.", "A separate calculation of its harmonic spectrum, by frozen waves, found no imaginary mode at its own wavevectors.", "The remaining notes are on the crystal's structure and ground state.", "Another structure of this formula, one from Alexandria in space group R-3m, lies 28 meV per atom below the crystal."]}, "run_times": {"this_property": ["r²SCAN finite-difference Γ-point phonons with their ground state (4 atoms, 4,394 k-points, spin-polarised): 2.2 min on 16 vCPUs (AMD EPYC)."]}}